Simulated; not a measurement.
{"formula": "CoUI6", "space_group": "P-1", "property": "band gap", "method": {"name": "HSE06, without phonons or spin–orbit coupling", "program": "dft", "known_error": "We have no test on such magnets, and in our tests on four magnetic dioxides of actinides HSE06 missed the measured gap by 0.3 eV on average."}, "notes": ["Whether the gap is direct is judged in the zone of the magnetic cell, which is twice as large as the crystal's primitive cell and folds its bands.", "HSE06 with spin–orbit coupling isn't set up here for magnets.", "Spin–orbit coupling, which is left out, splits a partly filled f shell, and may change this gap markedly.", "The remaining notes are on the crystal's structure and ground state.", "A partly filled 5f shell has several states in r²SCAN, and a calculation can end in one that is up to 0.1 eV per atom above the lowest, with another gap and another ranking of the magnetic orders. An order of the 5f electrons can distort a crystal far more here than it really does: in our tests it strained a cubic one by 3.5%.", "The ground state's moments on uranium are the spins alone, without the orbital moments that spin–orbit coupling brings. The real moments on uranium, and their order, may be quite different, or they may vanish.", "r²SCAN puts the filled 5f levels of uranium too high and the empty ones too low, so the real gap may be much wider than r²SCAN's, as it was by 1.5 to 2 eV in our tests of three dioxides.", "r²SCAN+U+rVV10 can choose the wrong magnetic order, or give one to a crystal that really has none."], "caution": "Some of these results are doubtful; see the notes after them.", "structure": {"cell": {"a": 6.985, "b": 7.229, "c": 7.253, "alpha": 119.73, "beta": 90.39, "gamma": 90.04}, "sites": [["Co", "1a", 0, 0, 0], ["U", "1d", 0.5, 0, 0], ["I", "2i", 0.2307, 0.0042, 0.3233], ["I", "2i", 0.2331, 0.3243, 0.001], ["I", "2i", 0.2331, 0.6789, 0.6757]], "relaxed_in": "r²SCAN+U+rVV10 (U = 2.3 eV on Co)", "starting_structure": "a calculated one from the Alexandria database"}, "values": {"band_gap_eV": 2.46, "gap_type": "indirect", "least_direct_gap_eV": 2.5, "band_gap_with_spin_orbit_eV": null, "sizes_of_the_largest_moments_within_atomic_spheres_μB": {"Co": 2.65, "U": 2.01}}, "ground_state": {"method": "r²SCAN+U+rVV10", "program": "dft", "energy_above_hull_meV_per_atom": 7, "band_gap_eV": 0.89, "magnetic_order": "antiferromagnetic"}, "notes_on_the_results": {"notes": ["HSE06's state is the lower of two that were found with the d or f orbitals filled differently, by 2 meV per atom.", "The remaining notes are on the crystal's structure and ground state.", "The crystal's structure is within 0.1 Å of space group P-31m.", "The crystal's relaxation began in space group C2/m with 8 atoms in the primitive cell, and didn't keep that symmetry."]}, "run_times": {"this_property": ["HSE06 single point with band energies, 2 runs (16 atoms, 12 k-points, bands at 6 k-points, spin-polarised): 48 to 67 min each on 32 vCPUs (Intel Xeon).", "PBEsol+U single point, 2 runs (16 atoms, 4 k-points, spin-polarised): 31 s to 9.7 min each on 4 vCPUs (Intel Xeon).", "PBEsol+U search for the lowest filling of the orbitals (16 atoms, 4 k-points, spin-polarised, light settings): 7.1 min on 4 vCPUs (Intel Xeon).", "Together these used 63 vCPU-hours."]}}